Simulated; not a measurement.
{"formula": "HoWO4Cl", "space_group": "C2/m", "property": "refractive index and optical absorption", "method": {"name": "r²SCAN by independent particles, moved to HSE06's gap, without excitons, local fields, phonons or spin–orbit coupling", "program": "our DFT code"}, "notes": ["If p, d or f levels of W form a band edge, spin–orbit coupling mixes them, which can brighten a weak or forbidden transition, though not one that parity forbids, and can shrink the spread between polarisations. The 4f electrons of Ho are held in the core, so every transition from or to them is missing, and the real crystal can absorb light below these onsets.", "The onsets share the error of HSE06's gap. In our tests on 35 oxides of early transition metals to which it gave over 4 eV, HSE06's gap was always wider than the measured one, mostly an edge of absorption, by 1.0 eV on average.", "Coordinates of k are in the reciprocal axes of the conventional cell.", "The remaining notes are on the crystal's structure and ground state.", "Ho is calculated as trivalent, with its 4f electrons held in the core, so their moment and levels are left out. Its PAW file is pslibrary's, regenerated with an added f projector that was set by agreement with VASP.", "The gap in r²SCAN is usually too narrow, but the 4f levels that are left out, above all Pr's and Tb's, can really lie inside a wide gap, and make the real one narrower still.", "The ground state's values with spin–orbit coupling are our DFT code's without it, plus the changes that VASP finds in r²SCAN, since our DFT code can't add it with our PAW files that hold 4f electrons in the core."], "caution": "Some of these results are doubtful; see the notes after them.", "structure": {"cell": {"a": 10.225, "b": 7.21, "c": 6.825, "beta": 107.63}, "sites": [["Ho", "4i", 0.2231, 0, 0.1132], ["W", "4i", 0.3631, 0, 0.7329], ["O", "4i", 0.297, 0, 0.4638], ["O", "4i", 0.4556, 0, 0.1937], ["O", "8j", 0.201, 0.3087, 0.1556], ["Cl", "4i", 0.0095, 0, 0.7648]], "relaxed_in": "r²SCAN", "starting_structure": "a calculated one from the Materials Project"}, "values": {"refractive_index_at_long_wavelengths": 1.89, "electronic_permittivity": 3.59, "refractive_index_at_589_nm": 1.93, "refractive_index_at_589_nm_by_polarisation": {"along b": 1.86, "at 5° from c": 1.96, "nearly perpendicular to the bc plane": 1.97}, "birefringence_at_long_wavelengths": 0.097, "birefringence_at_589_nm": 0.105, "abbe_number": 36, "onset_of_direct_absorption_at_1_per_μm_eV": 5.13, "onset_above_band_gap_eV": 0.67, "onset_of_direct_absorption_at_10_per_μm_eV": 5.81, "direct_absorption_at_589_nm_per_μm": 0, "efficiency_of_an_ideal_solar_cell_0.5_μm_thick_by_direct_absorption_percent": 0.0}, "ground_state": {"method": "r²SCAN", "program": "our DFT code", "energy_above_hull_meV_per_atom": 0, "magnetic_order_without_4f_moments": "none"}, "notes_on_the_results": {"notes": ["Every transition is moved up by 0.90 eV, which makes the least direct gap 4.85 eV, as in HSE06. The band gap in HSE06 is 4.46 eV, and without phonons nothing is absorbed between the two.", "The transition across r²SCAN's least direct gap, at a point near k = (0.03, 0, 0.11), is forbidden or nearly so: its Kane energy 2|p|²/m is under 0.01 eV. The first transition at that point whose mean Kane energy is 1 eV or more lies 1.57 eV higher.", "Some polarisation reaches 1 per μm at 5.07 eV, and at 5.22 eV all of them do, a spread of 0.16 eV. The first polarisation lies at 42° from a and the last at 11° from c, 77° apart.", "Up to 12 eV, the mean ε₂, smoothed, has peaks of 4.2 at 6.8 eV, 4.6 at 8.6 eV and 4.7 at 10.7 eV.", "Spin–orbit coupling, which is left out, narrows the least direct gap by an estimated 0.06 eV, and may move the onsets by as much."], "on_the_method": {"known_error": "We have no test with 4f electrons held in the core, and in our tests on 54 other crystals with direct gaps over 1.2 eV, it missed the refractive index measured below the gap by 3% on average."}}, "run_times": {"this_property": ["Our DFT code, HSE06 single point with band energies (14 atoms, 3×3×3 k-mesh, bands at 7 k-points): 83 s on 16 vCPUs (AMD EPYC).", "Our DFT code, r²SCAN single point with independent-particle optics, 2 runs (14 atoms, 72 k-points): 22 s (1 k-point for the optics, 47 empty bands) and 4.5 min (69 empty bands) on 4 vCPUs (AMD EPYC).", "Together these used 42 vCPU-minutes."]}}